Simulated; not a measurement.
{"formula": "Hf4CoNi", "space_group": "I422", "property": "magnetic ground state among collinear orders", "method": {"name": "r²SCAN", "program": "dft", "known_error": "On metals of V to Ni other than oxides and halides in our tests, it told rightly whether a magnet has a net moment or is an antiferromagnet in 82 of 96, made strong magnets' net moments 14% too large on average, and gave moments to 13 of 22 that have no magnetic order. Its competing phases and elements may have used any of our builds. Put on one zero, their energies agreed within 0.13 meV per atom in nine of ten, but about one magnetic run in fifty ended in another state."}, "notes": ["The moments are spins alone, and a site's is that within a sphere whose radius is about 0.4 of its atom's shortest bond.", "The values with spin–orbit coupling rest on a further run, with no atom moved and the spins started along c. All the others leave it out.", "Moments that are too large can reverse the polarisation's sign, as they do in iron.", "r²SCAN puts the magnetic metals Cr, Fe and Co too low in energy beside many of their compounds, so one that has been made can seem unstable, most of all where that element is among its competing phases.", "In our tests r²SCAN made most magnetic metals' net moments too large, a few by over half. A weak moment can be several times too large, and even a large one may not be real."], "caution": "Some of these results are doubtful; see the notes after them.", "values": {"magnetic_order": "ferromagnetic", "kind_of_order_is_decided_in_this_method": false, "net_moment_μB_per_formula_unit": 1.06, "magnetisation_T": 0.12, "site_moments_μB": {"Co": 0.8, "Ni": 0.11}, "spin_polarisation_at_fermi_level_percent": -29, "with_spin_orbit": {"sizes_of_spin_moments_μB": {"Co": 0.83}, "net_spin_moment_μB_per_formula_unit": 1.08}, "without_it_on_the_same_k_points": {"sizes_of_spin_moments_μB": {"Co": 0.84}, "net_spin_moment_μB_per_formula_unit": 1.09}, "list_of_orders": [{"order": "parallel spins", "energy_meV_per_magnetic_atom": 0}, {"order": "spins opposed in half of the Co–Co pairs at 5.21 Å, none at 5.44 Å and all at 6.28 Å", "energy_meV_per_magnetic_atom": 4.9}, {"order": "spins opposed in half of the Co–Co pairs at 5.21 Å, none at 5.44 Å and half at 6.28 Å", "energy_meV_per_magnetic_atom": 15.0}, {"order": "spins opposed in half of the Co–Co pairs at 5.21 Å, all at 5.44 Å and all at 6.28 Å", "energy_meV_per_magnetic_atom": 18.0}, {"order": "spins opposed in all of the Co–Co pairs at 5.21 Å, none at 5.44 Å and none at 6.28 Å", "energy_meV_per_magnetic_atom": 26}]}, "structure": {"cell": {"a": 6.288, "c": 5.429}, "sites": [["Hf", "8j", 0.1717, 0.6717, 0.25], ["Co", "2a", 0, 0, 0], ["Ni", "2b", 0, 0, 0.5]], "relaxed_in": "r²SCAN", "starting_structure": "a calculated one from the Alexandria database"}, "ground_state": {"method": "r²SCAN", "program": "dft", "energy_above_hull_meV_per_atom": 47}, "notes_on_the_results": {"notes": ["By their coarse meshes of k-points, the list's energies can be several meV off.", "The polarisation is averaged over about 0.1 eV, and is negative since it favours the minority spin.", "The magnetic order is undecided, since the lowest states are too close to rank with confidence. One of them has opposed spins and no net moment, and the values are for another.", "This is the lowest state found from eight collinear starts. The list's distances and energies, per Co, are from rougher runs with fewer k-points, on the structure relaxed from parallel spins. With the two compared states relaxed and with the full k-points, the best other state lies 3.3 meV per Co higher. The list leaves out further states, from +26 up."]}}